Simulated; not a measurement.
{"property": "hyperfine couplings of a paramagnetic defect, as ESR and ENDOR would see them", "host": "zinc-blende GaAs", "formula": "GaAs", "defect": "an interstitial H", "symbol": "H_i", "charge": 0, "spin_S": "1/2", "method": "Every coupling is calculated by DFT, and not measured, in the plane-wave PAW program VASP 6.6.1 (a patched build), with the tensors as in Szász, Hornos, Marsman and Gali (Phys. Rev. B 88, 075202). Each is under its method's name: the screened hybrid HSE06; DD-PBE0, an unscreened hybrid with a share of 1/ε∞ = 0.086 of exact exchange (with ε∞ from r²SCAN in our DFT code); the meta-GGA r²SCAN; or the GGA PBEsol. With less exact exchange a trapped carrier tends to spread further. The cell has 216 sites, on r²SCAN's lattice from our DFT code, with one mean-value k-point, a cutoff of 400 eV and the PAW files As_GW, Ga_GW and H. The starting structure and the spin came from an earlier search over sites, shapes and spins, in r²SCAN and HSE06 in our DFT code. HSE06 relaxed it at that spin, aiming at forces under 0.05 eV/Å. Each method was then made self-consistent at that one structure and spin, from HSE06's orbitals. To show the one k-point's error, which is probably smaller in the hybrids, PBEsol was also run on a 2×2×2 Monkhorst–Pack mesh. It leaves out the frozen core's polarisation at As and Ga. No quadrupole coupling is given for Ga, as the field gradient there depends too much on the PAW file or on spin–orbit coupling. The calculation is scalar-relativistic, with no spin–orbit coupling, and so has no g shift and no orbital term. It has no vibrations either. Nuclear spins, moments and abundances are from EasySpin's table, after Stone (IAEA INDC(NDS)-0658 and 0650).", "lab_check": "For nuclei other than transition-metal guests' own, the method passed its check against 73 measured couplings of 45 centres: HSE06's median error in a coupling's size was 7%, with 65 within 30%. DD-PBE0's was 7%, r²SCAN's 10% and PBEsol's 19%. HSE06's median error in 16 measured quadrupole couplings' sizes was 8%, and 58 of 71 centres had the point group of their source's model. Signs weren't checked, and many of the measured values were read from abstracts or from others' tables. Another 8 measured centres have no finished calculation.", "known_error": "In tests in HSE06 on a few centres, the largest coupling of the atom with the most spin changed by up to 7% in a cell twice as large (5 centres, in SiC, AlN, Si₃N₄ and HfO₂), by up to 3% with a higher cutoff and finer grids (9 centres), and by under 1% when relaxed further (10). In the first two of those tests, weaker couplings changed by up to 11% and 6%. All of those were at the Γ point. For five more centres in smaller cells of InGaZnO₄, In₂O₃ and ZnO, three of them at a mean-value point, the higher cutoff and finer grids changed none by over 4%. In narrower gaps the spin reaches further, and the errors are larger: for Se⁺ in Si, in PBEsol, 512 sites on a mesh changed the nearest Si's coupling by about 20%, and a weaker one by over a factor of two. Each PAW file was tested on a few small radicals or free ions, against all-electron X2C in PySCF in the same functional, with the coupling's operator by our own code. Each isotope below has VASP's error in a for the worst test with s-like spin, and for the worst with pure p or d spin, whose a comes from polarisation alone, where there was such a test. Those errors are percentages of the all-electron HSE06 value, and a positive one lies on the side away from zero. With p or d spin, much of r²SCAN's and PBEsol's difference from HSE06 in a is this error in the core's treatment, so b and the atoms' spins compare the functionals more fairly. The field gradients weren't tested in that way. Quadrupole couplings of B, Zn, Ga, Ge and In may be somewhat off. Searching 61 defects again, with three times the random moves, found a lower state at 7 of their 183 stable charges (4%).", "definitions": "Couplings are for H = S·A·I, with the state's whole spin S, and include the sign of the isotope's magnetic moment. The isotropic part a is the contact term. The axial part b is half of the dipolar principal value of largest size, so an axial tensor has a + 2b along its axis and a − b across it. At g = 2, 28.0 MHz splits a line by 1 mT. Vzz is the electric field gradient's principal value of largest size, and η is |Vxx − Vyy|/|Vzz|. In the methods other than HSE06, b and Vzz are from the principal values whose axes lie nearest to HSE06's. An atom's spin is the net spin, in electrons, of all the space that is nearer to it than to any other atom, so a vacancy's is shared among its neighbours. The parts by angular momentum are those within its PAW sphere, which misses much of a diffuse orbital and can take in some of a neighbour's. Places are in Å from the defect's middle. They and the axes are in the Cartesian frame of the primitive cell below. A small v is a vacancy.", "notes": ["In the search this charge was never the lowest, at any Fermi level in the gap, so it would be seen only out of equilibrium, as after light or irradiation."], "structure_in_HSE06": {"in_words": "One H lies between the sites, with 1 Ga at 1.68 Å and 1 As at 1.71 Å. Of the host's other atoms, these have drawn apart: As–Ga from 2.45 to 3.39 Å.", "atoms_as_element_x_y_z_spin": ["H 0.00 0.00 0.00 0.14", "Ga -0.98 -0.94 -0.98 0.14", "As 0.97 1.02 0.97 0.35", "Ga 2.15 -0.74 2.15 0.01", "Ga -0.79 2.19 2.14 0.01", "Ga 2.14 2.19 -0.79 0.01", "As -2.27 -2.22 0.63 0.03", "As 0.63 -2.22 -2.27 0.03", "As -2.26 0.67 -2.26 0.03"]}, "spin_on_all_atoms_by_element": {"HSE06": {"As": 0.56, "Ga": 0.29, "H": 0.14}, "DD-PBE0": {"As": 0.55, "Ga": 0.32, "H": 0.13}, "r²SCAN": {"As": 0.56, "Ga": 0.3, "H": 0.14}, "PBEsol": {"As": 0.52, "Ga": 0.36, "H": 0.11}, "PBEsol on the mesh": {"As": 0.52, "Ga": 0.37, "H": 0.11}}, "isotopes": {"¹H": {"I": "1/2", "γ/2π_MHz/T": 42.577, "natural_abundance_percent": 99.9885, "tests_on_radicals": {"with s-like spin": {"all_electron_a_in_HSE06_MHz": 1440, "VASP's_error_percent": {"HSE06": 0, "r²SCAN": 1, "PBEsol": 0}}}}, "⁶⁹Ga": {"I": "3/2", "γ/2π_MHz/T": 10.248, "Q_barn": 0.171, "natural_abundance_percent": 60.108, "tests_on_radicals": {"with s-like spin": {"all_electron_a_in_HSE06_MHz": 1783, "VASP's_error_percent": {"HSE06": 1, "r²SCAN": -4, "PBEsol": 1}}, "with pure p spin": {"all_electron_a_in_HSE06_MHz": -310, "VASP's_error_percent": {"HSE06": 6, "r²SCAN": 39, "PBEsol": 2}}, "VASP's_error_in_b_in_HSE06_percent": 3}}, "⁷⁵As": {"I": "3/2", "γ/2π_MHz/T": 7.315, "Q_barn": 0.314, "natural_abundance_percent": 100.0, "tests_on_radicals": {"with s-like spin": {"all_electron_a_in_HSE06_MHz": 1127, "VASP's_error_percent": {"HSE06": 2, "r²SCAN": -3, "PBEsol": 3}}, "with pure p spin": {"all_electron_a_in_HSE06_MHz": -25.0, "VASP's_error_percent": {"HSE06": 43, "r²SCAN": 218, "PBEsol": -30}}, "VASP's_error_in_b_in_HSE06_percent": 1}}}, "about_the_shells": "No symmetry was imposed on the runs. The approximate point group has those of the crystal's operations that keep the nearby atoms within 0.07 Å (0.2 Å in a flexible network, if its bonds match), and the main spins and their couplings within 15%, in HSE06 or on a mesh if one was run. Spins and tensors are averaged over it, since the supercell and its k-point often have less symmetry than the defect. Where they split like nuclei by more than that, the group found is too low. A shell is the nuclei of one element that lie about as far from the defect's middle and whose principal values match within about 5% of the largest, by symmetry or by chance. Its values are their mean, and its place, neighbours and axis are those of one of them. Only the defect's own atoms, those with the most spin and the most strongly coupled are given, and none that lies nearly as close to the defect's image in the next cell. The values are for one frozen structure, whose spin can be gathered on fewer atoms than ESR finds. A real centre that hops or tunnels between like distortions shows their average, and one on another of the host's sites may differ.", "approximate_point_group": "C3v", "shells": [{"nucleus": "¹H", "count": 1, "role": "the defect's own", "place_Å": "0.00 0.00 0.00", "from_the_nearest_atom_with_the_most_spin_Å": 1.71, "neighbours": "1 Ga at 1.68 Å and 1 As at 1.71 Å", "spin_on_each_atom": {"HSE06": 0.145, "DD-PBE0": 0.134, "r²SCAN": 0.139, "PBEsol": 0.114, "PBEsol on the mesh": 0.109}, "spin_in_its_sphere_in_HSE06": {"s": 0.002, "p": 0.01}, "isotropic_a_MHz": {"HSE06": 6.64, "DD-PBE0": 18.9, "r²SCAN": 11.6, "PBEsol": 27.0, "PBEsol on the mesh": 28.3}, "axial_b_MHz": {"HSE06": 17.2, "DD-PBE0": 14.9, "r²SCAN": 16.8, "PBEsol": 12.1, "PBEsol on the mesh": 11.5}, "principal_values_in_HSE06_MHz": [41.1, -10.6, -10.6], "axis_of_b_in_HSE06": "0.58 0.58 0.58"}, {"nucleus": "⁶⁹Ga", "count": 1, "place_Å": "-0.98 -0.94 -0.98", "from_the_nearest_atom_with_the_most_spin_Å": 3.39, "neighbours": "1 H at 1.68 Å and 3 As at 2.43 Å", "spin_on_each_atom": {"HSE06": 0.138, "DD-PBE0": 0.124, "r²SCAN": 0.13, "PBEsol": 0.106, "PBEsol on the mesh": 0.1}, "spin_in_its_sphere_in_HSE06": {"s": 0.066, "p": 0.151, "d": 0.004}, "isotropic_a_MHz": {"HSE06": 1016, "DD-PBE0": 932, "r²SCAN": 978, "PBEsol": 795, "PBEsol on the mesh": 778}, "axial_b_MHz": {"HSE06": 63.0, "DD-PBE0": 55.3, "r²SCAN": 61.6, "PBEsol": 45.6, "PBEsol on the mesh": 43.1}, "principal_values_in_HSE06_MHz": [1142, 953, 953], "axis_of_b_in_HSE06": "0.58 0.58 0.58"}, {"nucleus": "⁷⁵As", "count": 1, "role": "the one with the most spin in HSE06", "place_Å": "0.97 1.02 0.97", "neighbours": "1 H at 1.71 Å and 3 Ga at 2.42 Å", "spin_on_each_atom": {"HSE06": 0.347, "DD-PBE0": 0.305, "r²SCAN": 0.333, "PBEsol": 0.244, "PBEsol on the mesh": 0.238}, "spin_in_its_sphere_in_HSE06": {"s": 0.013, "p": 0.196, "d": 0.001}, "isotropic_a_MHz": {"HSE06": 231, "DD-PBE0": 173, "r²SCAN": 204, "PBEsol": 157, "PBEsol on the mesh": 123}, "axial_b_MHz": {"HSE06": 132, "DD-PBE0": 117, "r²SCAN": 129, "PBEsol": 94.1, "PBEsol on the mesh": 91.6}, "principal_values_in_HSE06_MHz": [496, 99.1, 99.1], "axis_of_b_in_HSE06": "0.58 0.58 0.58", "quadrupole_coupling_eQVzz/h_MHz": {"HSE06": 67.5, "DD-PBE0": 76.2, "r²SCAN": 67.0, "PBEsol": 92.9, "PBEsol on the mesh": 98.8}, "η_in_HSE06": 0.0}, {"nucleus": "⁶⁹Ga", "count": 3, "place_Å": "4.93 4.97 -0.78", "from_the_nearest_atom_with_the_most_spin_Å": 5.86, "neighbours": "4 As at 2.44 to 2.46 Å", "spin_on_each_atom": {"HSE06": 0.013, "DD-PBE0": 0.014, "r²SCAN": 0.014, "PBEsol": 0.014, "PBEsol on the mesh": 0.013}, "spin_in_its_sphere_in_HSE06": {"s": 0.006, "p": 0.007}, "isotropic_a_MHz": {"HSE06": 91.2, "DD-PBE0": 109, "r²SCAN": 101, "PBEsol": 120, "PBEsol on the mesh": 115}, "axial_b_MHz": {"HSE06": 2.96, "DD-PBE0": 2.76, "r²SCAN": 3.12, "PBEsol": 2.28, "PBEsol on the mesh": 2.17}, "principal_values_in_HSE06_MHz": [97.1, 88.4, 88.1], "axis_of_b_in_HSE06": "-0.50 -0.50 0.70"}, {"nucleus": "⁶⁹Ga", "count": 3, "place_Å": "-3.67 -3.62 -0.79", "from_the_nearest_atom_with_the_most_spin_Å": 6.8, "neighbours": "4 As at 2.43 to 2.46 Å", "spin_on_each_atom": {"HSE06": 0.013, "DD-PBE0": 0.013, "r²SCAN": 0.013, "PBEsol": 0.013, "PBEsol on the mesh": 0.012}, "spin_in_its_sphere_in_HSE06": {"s": 0.004, "p": 0.003, "d": 0.003}, "isotropic_a_MHz": {"HSE06": 62.9, "DD-PBE0": 70.0, "r²SCAN": 69.6, "PBEsol": 72.4, "PBEsol on the mesh": 58.5}, "axial_b_MHz": {"HSE06": 1.94, "DD-PBE0": 1.79, "r²SCAN": 2.12, "PBEsol": 1.52, "PBEsol on the mesh": 1.43}, "principal_values_in_HSE06_MHz": [66.7, 61.6, 60.2], "axis_of_b_in_HSE06": "0.28 0.28 0.92"}, {"nucleus": "⁷⁵As", "count": 3, "place_Å": "-2.26 0.67 -2.26", "from_the_nearest_atom_with_the_most_spin_Å": 4.58, "neighbours": "4 Ga at 2.43 to 2.45 Å", "spin_on_each_atom": {"HSE06": 0.03, "DD-PBE0": 0.029, "r²SCAN": 0.03, "PBEsol": 0.027, "PBEsol on the mesh": 0.027}, "spin_in_its_sphere_in_HSE06": {"s": 0.002, "p": 0.01, "d": 0.001}, "isotropic_a_MHz": {"HSE06": 43.5, "DD-PBE0": 43.0, "r²SCAN": 48.2, "PBEsol": 41.4, "PBEsol on the mesh": 42.2}, "axial_b_MHz": {"HSE06": 7.74, "DD-PBE0": 7.54, "r²SCAN": 7.93, "PBEsol": 6.67, "PBEsol on the mesh": 6.68}, "principal_values_in_HSE06_MHz": [59.0, 36.7, 34.8], "axis_of_b_in_HSE06": "0.60 -0.52 0.60", "quadrupole_coupling_eQVzz/h_MHz": {"HSE06": -14.3, "DD-PBE0": -12.9, "r²SCAN": -13.4, "PBEsol": -10.6, "PBEsol on the mesh": -8.5}, "η_in_HSE06": 0.2}, {"nucleus": "⁷⁵As", "count": 3, "place_Å": "3.53 3.58 0.65", "from_the_nearest_atom_with_the_most_spin_Å": 3.63, "neighbours": "4 Ga at 2.43 to 2.46 Å", "spin_on_each_atom": {"HSE06": 0.013, "DD-PBE0": 0.013, "r²SCAN": 0.011, "PBEsol": 0.013, "PBEsol on the mesh": 0.012}, "spin_in_its_sphere_in_HSE06": {"s": 0.002, "d": 0.001}, "isotropic_a_MHz": {"HSE06": 55.8, "DD-PBE0": 58.2, "r²SCAN": 55.9, "PBEsol": 57.2, "PBEsol on the mesh": 55.4}, "axial_b_MHz": {"HSE06": -1.2, "DD-PBE0": -0.94, "r²SCAN": -1.18, "PBEsol": -0.66, "PBEsol on the mesh": -0.55}, "principal_values_in_HSE06_MHz": [58.1, 55.9, 53.4], "quadrupole_coupling_eQVzz/h_MHz": {"HSE06": -13.3, "DD-PBE0": -12.4, "r²SCAN": -13.5, "PBEsol": -11.1, "PBEsol on the mesh": -9.85}, "η_in_HSE06": 0.11}, {"nucleus": "⁷⁵As", "count": 3, "place_Å": "-5.06 -5.02 0.64", "from_the_nearest_atom_with_the_most_spin_Å": 8.54, "neighbours": "4 Ga at 2.44 to 2.45 Å", "spin_on_each_atom": {"HSE06": 0.01, "DD-PBE0": 0.011, "r²SCAN": 0.011, "PBEsol": 0.011, "PBEsol on the mesh": 0.01}, "spin_in_its_sphere_in_HSE06": {"s": 0.002, "p": 0.004}, "isotropic_a_MHz": {"HSE06": 44.2, "DD-PBE0": 53.0, "r²SCAN": 50.9, "PBEsol": 61.5, "PBEsol on the mesh": 51.1}, "axial_b_MHz": {"HSE06": 2.85, "DD-PBE0": 2.83, "r²SCAN": 3.1, "PBEsol": 2.48, "PBEsol on the mesh": 2.4}, "principal_values_in_HSE06_MHz": [49.9, 41.8, 41.0], "axis_of_b_in_HSE06": "-0.55 -0.55 0.63", "quadrupole_coupling_eQVzz/h_MHz": {"PBEsol": -7.12, "PBEsol on the mesh": -5.04}, "η_in_HSE06": 0.27}], "agreement_between_methods": {"about": "Each is against HSE06. The overlap is 1 − Σ|s − s′|/Σ(|s| + |s′|) over all atoms, and is 1 where their spins are the same. The counts and the mean are over the shells above that have a principal value of 5 MHz or more in HSE06, and the mean is of the changes' sizes, in the principal value whose axis lies nearest to that of HSE06's largest.", "DD-PBE0": {"overlap_of_the_atoms'_spins": 0.93, "shells_with_the_same_sign_of_a": "8 of 8", "same_strongest_shell": true, "mean_change_in_the_largest_principal_value_percent": 12}, "r²SCAN": {"overlap_of_the_atoms'_spins": 0.96, "shells_with_the_same_sign_of_a": "8 of 8", "same_strongest_shell": true, "mean_change_in_the_largest_principal_value_percent": 8}, "PBEsol": {"overlap_of_the_atoms'_spins": 0.83, "shells_with_the_same_sign_of_a": "8 of 8", "same_strongest_shell": true, "mean_change_in_the_largest_principal_value_percent": 20}}, "host_crystal": {"space_group": "F-43m", "primitive_cell_Å": ["2.8340 -2.8341 0.0000", "-2.8340 0.0000 -2.8340", "2.8340 2.8341 0.0000"], "supercell_matrix": [[3, 6, 3], [3, 0, 3], [3, 0, -3]], "nearest_image_Å": 17}, "run_times": ["a rough start in PBEsol or PBEsol+U, an HSE06 relaxation, and the couplings in HSE06 and then in the three other methods, and in PBEsol on a mesh, in VASP (217 atoms): 13,311 s on 32 vCPUs (AMD EPYC)."]}